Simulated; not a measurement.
{"formula": "Cu2NiO4", "space_group": "C2/c", "property": "infrared spectrum", "method": {"name": "r²SCAN+U (U = 2.4 eV on Ni), from the harmonic vibrations at Γ and the Born charges, with those charges from Berry phases, and with the electronic permittivity in HSE06", "program": "dft", "known_error": "In our tests of r²SCAN on 200 measured infrared and Raman lines of 41 crystals, half of the frequencies were within 1.6% and nine in ten within 7%, soft ones worst, but no intensity was compared with a measurement; none of those tests was on a magnet."}, "notes": ["In our tests HSE06's electronic permittivity was 5% below the measured one in MnO, and 7 to 25% below PBEsol+U's in four oxides.", "By symmetry, the optical modes are 7Ag + 8Bg, seen in Raman spectra alone; and 12Au + 12Bu, seen in infrared spectra alone.", "Only a few kinds of bond are examined in naming a mode's motion, so it may also stretch others.", "The magnetic order has less symmetry than the atoms, and the modes are averaged over its domains, so any splitting that it causes is left out.", "The lines are at their harmonic, transverse frequencies. Stability away from Γ wasn't calculated. Intensities are areas, averaged over directions and for a mole of the formula as it's written. A relative one has the largest as 100, and is null where symmetry forbids the line. Brackets give the direction of the field that is absorbed. Only the main shares of the kinetic energy are given.", "The remaining notes are on the crystal's structure and ground state.", "r²SCAN binds monovalent Cu in oxides too weakly against divalent Cu and the metal, by about 0.1 eV for each Cu atom in our test against measurement. So it makes Cu₂O unstable against CuO and Cu, though the real one is stable.", "In our tests on oxides of divalent Mn or Ni, the gap in r²SCAN with a U was mostly too narrow, by up to 1.8 eV.", "r²SCAN+U can choose the wrong magnetic order, or give one to a crystal that really has none."], "values": {"infrared_active_lines": 24, "strongest_line_cm-1": 674, "its_intensity_km_per_mol": 522, "total_intensity_km_per_mol": 2314, "highest_polar_longitudinal_frequency_cm-1": 711, "lines": [{"frequency_cm-1": 145, "symmetry": "Bu (⊥ b)", "relative_intensity": 29, "raman_active": false, "kinetic_energy": "Ni 66%, Cu 28%"}, {"frequency_cm-1": 155, "symmetry": "Bg", "relative_intensity": null, "raman_active": true, "kinetic_energy": "Ni 97%"}, {"frequency_cm-1": 155, "symmetry": "Au (∥ b)", "relative_intensity": 0, "raman_active": false, "kinetic_energy": "Cu 57%, O 24%, Ni 19%"}, {"frequency_cm-1": 164, "symmetry": "Ag", "relative_intensity": null, "raman_active": true, "kinetic_energy": "Ni 86%"}, {"frequency_cm-1": 178, "symmetry": "Au (∥ b)", "relative_intensity": 8, "raman_active": false, "kinetic_energy": "Ni 44%, Cu 43%"}, {"frequency_cm-1": 183, "symmetry": "Bu (⊥ b)", "relative_intensity": 1, "raman_active": false, "kinetic_energy": "Cu 73%, Ni 20%"}, {"frequency_cm-1": 192, "symmetry": "Au (∥ b)", "relative_intensity": 0, "raman_active": false, "kinetic_energy": "Cu 64%, O 35%"}, {"frequency_cm-1": 207, "symmetry": "Bu (⊥ b)", "relative_intensity": 6, "raman_active": false, "kinetic_energy": "Cu 71%, Ni 15%"}, {"frequency_cm-1": 215, "symmetry": "Bu (⊥ b)", "relative_intensity": 10, "raman_active": false, "kinetic_energy": "Cu 65%, Ni 21%"}, {"frequency_cm-1": 221, "symmetry": "Bg", "relative_intensity": null, "raman_active": true, "kinetic_energy": "Ni 86%"}, {"frequency_cm-1": 224, "symmetry": "Au (∥ b)", "relative_intensity": 0, "raman_active": false, "kinetic_energy": "Cu 85%"}, {"frequency_cm-1": 232, "symmetry": "Au (∥ b)", "relative_intensity": 0, "raman_active": false, "kinetic_energy": "Cu 88%"}, {"frequency_cm-1": 261, "symmetry": "Ag", "relative_intensity": null, "raman_active": true, "kinetic_energy": "O 86%"}, {"frequency_cm-1": 270, "symmetry": "Bu (⊥ b)", "relative_intensity": 4, "raman_active": false, "kinetic_energy": "Cu 70%, O 21%"}, {"frequency_cm-1": 285, "symmetry": "Bg", "relative_intensity": null, "raman_active": true, "kinetic_energy": "O 88%"}, {"frequency_cm-1": 294, "symmetry": "Bu (⊥ b)", "relative_intensity": 16, "raman_active": false, "kinetic_energy": "Cu 64%, O 21%, Ni 15%"}, {"frequency_cm-1": 339, "symmetry": "Bg", "relative_intensity": null, "raman_active": true, "kinetic_energy": "O 96%"}, {"frequency_cm-1": 355, "symmetry": "Ag", "relative_intensity": null, "raman_active": true, "kinetic_energy": "O 100%"}, {"frequency_cm-1": 366, "symmetry": "Bu (⊥ b)", "relative_intensity": 11, "raman_active": false, "kinetic_energy": "O 82%, Cu 17%"}, {"frequency_cm-1": 368, "symmetry": "Au (∥ b)", "relative_intensity": 2, "raman_active": false, "kinetic_energy": "Cu 88%"}, {"frequency_cm-1": 397, "symmetry": "Au (∥ b)", "relative_intensity": 5, "raman_active": false, "kinetic_energy": "O 77%, Cu 22%"}, {"frequency_cm-1": 431, "symmetry": "Bu (⊥ b)", "relative_intensity": 20, "raman_active": false, "kinetic_energy": "O 90%"}, {"frequency_cm-1": 458, "symmetry": "Au (∥ b)", "relative_intensity": 2, "raman_active": false, "kinetic_energy": "O 88%"}, {"frequency_cm-1": 467, "symmetry": "Bg", "relative_intensity": null, "raman_active": true, "kinetic_energy": "O 100%"}, {"frequency_cm-1": 473, "symmetry": "Ag", "relative_intensity": null, "raman_active": true, "kinetic_energy": "O 100%"}, {"frequency_cm-1": 509, "symmetry": "Bg", "relative_intensity": null, "raman_active": true, "kinetic_energy": "O 100%"}, {"frequency_cm-1": 524, "symmetry": "Ag", "relative_intensity": null, "raman_active": true, "kinetic_energy": "O 100%", "motion": "stretches Cu–O"}, {"frequency_cm-1": 559, "symmetry": "Au (∥ b)", "relative_intensity": 8, "raman_active": false, "kinetic_energy": "O 83%, Cu 17%", "motion": "stretches Cu–O"}, {"frequency_cm-1": 564, "symmetry": "Bu (⊥ b)", "relative_intensity": 27, "raman_active": false, "kinetic_energy": "O 72%, Cu 27%", "motion": "stretches Cu–O"}, {"frequency_cm-1": 568, "symmetry": "Ag", "relative_intensity": null, "raman_active": true, "kinetic_energy": "O 100%", "motion": "stretches Cu–O"}, {"frequency_cm-1": 575, "symmetry": "Bu (⊥ b)", "relative_intensity": 29, "raman_active": false, "kinetic_energy": "O 66%, Cu 34%", "motion": "stretches Cu–O"}, {"frequency_cm-1": 582, "symmetry": "Bg", "relative_intensity": null, "raman_active": true, "kinetic_energy": "O 100%", "motion": "stretches Cu–O"}, {"frequency_cm-1": 586, "symmetry": "Au (∥ b)", "relative_intensity": 7, "raman_active": false, "kinetic_energy": "O 63%, Cu 37%", "motion": "stretches Cu–O"}, {"frequency_cm-1": 616, "symmetry": "Bg", "relative_intensity": null, "raman_active": true, "kinetic_energy": "O 100%", "motion": "stretches Cu–O"}, {"frequency_cm-1": 650, "symmetry": "Bu (⊥ b)", "relative_intensity": 66, "raman_active": false, "kinetic_energy": "O 79%, Cu 21%", "motion": "stretches Cu–O"}, {"frequency_cm-1": 663, "symmetry": "Ag", "relative_intensity": null, "raman_active": true, "kinetic_energy": "O 100%", "motion": "stretches Cu–O"}, {"frequency_cm-1": 674, "symmetry": "Au (∥ b)", "relative_intensity": 100, "raman_active": false, "kinetic_energy": "O 79%, Cu 21%", "motion": "stretches Cu–O"}, {"frequency_cm-1": 679, "symmetry": "Bu (⊥ b)", "relative_intensity": 72, "raman_active": false, "kinetic_energy": "O 78%, Cu 22%", "motion": "stretches Cu–O"}, {"frequency_cm-1": 695, "symmetry": "Au (∥ b)", "relative_intensity": 17, "raman_active": false, "kinetic_energy": "O 84%, Cu 16%", "motion": "stretches Cu–O"}]}, "structure": {"cell": {"a": 7.344, "b": 9.602, "c": 5.285, "beta": 133.24}, "sites": [["Cu", "4a", 0, 0, 0], ["Cu", "4c", 0.25, 0.25, 0], ["Ni", "4e", 0, 0.4186, 0.25], ["O", "8f", 0.1776, 0.1617, 0.6366], ["O", "8f", 0.2001, 0.4166, 0.7782]], "relaxed_in": "r²SCAN+U (U = 2.4 eV on Ni)", "starting_structure": "a calculated one from the Materials Project"}, "ground_state": {"method": "r²SCAN+U", "program": "dft", "energy_above_hull_meV_per_atom": 75, "magnetic_order": "antiferromagnetic"}, "notes_on_the_results": {"notes": ["The Born charges, as means over directions and each element's atoms, are 1.54 for Cu, 2.41 for Ni and −1.37 for O. A line's dipole needn't follow from the mean Born charges, since their principal values run from 0.49 to 2.49 for Cu, from 1.77 to 3.30 for Ni and from −2.42 to −0.55 for O."]}, "run_times": {"this_property": ["r²SCAN+U finite-difference Γ-point phonons with their ground state (28 atoms, 168 k-points, spin-polarised): 1.8 h on 16 vCPUs (AMD EPYC).", "r²SCAN+U single point with Berry-phase polarisation, 43 runs (28 atoms, 168 k-points, spin-polarised): 71 s to 3.0 min each on 16 vCPUs (AMD EPYC), summing to 1.7 h.", "HSE06 single point (28 atoms, 32 k-points, spin-polarised): 1.9 min on 16 vCPUs (AMD EPYC).", "HSE06 DFPT permittivity and Born charges with their ground state (28 atoms, 32 k-points, further k-points of its own for the field's response, spin-polarised): 24 min on 32 vCPUs (AMD EPYC).", "Together these used 69 vCPU-hours."]}}